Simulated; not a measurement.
{"formula": "Ti6NS2", "space_group": "C2/m", "property": "relaxed structure and formation energy", "method": {"name": "r²SCAN", "program": "dft", "known_error": "On compounds other than oxides and halides in our tests, it missed measured formation enthalpies by 0.06 eV per atom and volumes by 1.6% on average. Its competing phases and elements may have used any of our builds. Put on one zero, their energies agreed within 0.13 meV per atom in nine of ten, but about one magnetic run in fifty ended in another state."}, "notes": ["A learned potential took the relaxation's first steps, and DFT finished it. No distortion of lower symmetry was looked for, except any that an order of spins or orbitals brings, so the crystal may be unstable against one.", "The hull is built from a list of measured and predicted phases of these elements, in the same method. Most of those were relaxed by a learned potential and then loosely by DFT, which in a few left the potential's cell as it was.", "In our tests the cohesive energies of 22 transition metals missed by 0.4 eV per atom on average, and a compound carries its elements' errors in proportion.", "The states at the Fermi level are averaged over about 0.1 eV.", "A label such as Ti1 counts that element's sites, in the structure's order.", "The formation energy is relative to ω-Ti (lower in r²SCAN than its usual form), N₂ molecules and orthorhombic S₈.", "Our list of phases has no other structure of this formula, so none was compared."], "structure": {"cell": {"a": 10.08, "b": 3.201, "c": 7.571, "beta": 91.4}, "sites": [["Ti", "4i", 0.0531, 0, 0.7379], ["Ti", "4i", 0.3553, 0, 0.5622], ["Ti", "4i", 0.366, 0, 0.9504], ["N", "2a", 0, 0, 0], ["S", "4i", 0.2577, 0, 0.248]], "relaxed_in": "r²SCAN", "before_relaxation": {"source": "a calculated one from the Alexandria database", "space_group": "C2/m", "cell": {"a": 10.087, "b": 3.213, "c": 7.617, "beta": 91.4}, "sites": [["Ti", "4i", 0.0544, 0, 0.7389], ["Ti", "4i", 0.3563, 0, 0.5618], ["Ti", "4i", 0.3661, 0, 0.9504], ["N", "2a", 0, 0, 0], ["S", "4i", 0.2564, 0, 0.2492]]}}, "values": {"formation_energy_eV_per_atom": -1.255, "energy_above_hull_meV_per_atom": 37, "cohesive_energy_eV_per_atom": 5.57, "band_gap_eV": 0.0, "states_at_fermi_level_per_eV_per_atom": 0.63, "unenhanced_sommerfeld_coefficient_mJ_per_K2_per_mol_of_atoms": 1.49, "density_g_per_cm3": 4.97, "volume_Å3_per_atom": 13.57, "magnetic_order": "none", "dimensions_of_bonding": 3, "is_polar": false, "nearest_neighbours_Å": {"Ti–N": 2.07, "Ti–S": 2.45}, "neighbours": {"Ti1": "1 N at 2.07 Å, 2 S at 2.49 Å and 11 Ti at 2.86 to 3.35 Å [1 more S at 3.14 Å]", "Ti2": "3 S (2 at 2.45 and 1 at 2.55 Å) and 11 Ti at 2.80 to 3.35 Å", "Ti3": "2 N at 2.12 Å (98° apart), 3 S (2 at 2.51 and 1 at 2.53 Å) and 10 Ti at 2.79 to 3.20 Å", "N": "6 Ti (2 at 2.07 and 4 at 2.12 Å) [NTi₆ octahedron, angles 82 to 98°]", "S": "8 Ti at 2.45 to 2.55 Å"}, "lowest_mixture_of_other_formulas": [{"formula": "Ti2S", "space_group": "Pnnm", "share_of_atoms": 0.667, "formation_energy_eV_per_atom": -1.209, "structure_is_from": "the Materials Project"}, {"formula": "Ti2N", "space_group": "P4_2/mnm", "share_of_atoms": 0.333, "formation_energy_eV_per_atom": -1.458, "structure_is_from": "the Materials Project"}], "energy_above_that_mixture_meV_per_atom": 37}, "notes_on_the_results": {"notes": ["Through its 1 N and 2 S, Ti1 shares edges with 4 Ti, and corners with 11 Ti (Ti–S/N–Ti 71 to 180°). Through its 3 S, Ti2 shares edges with 4 Ti, and corners with 13 Ti (Ti–S–Ti 71 to 140°). Through its 2 N and 3 S, Ti3 shares edges with 9 Ti, and corners with 13 Ti (Ti–N/S–Ti 91 to 180°).", "No lower state came from starting with parallel or opposed spins."]}, "run_times": {"relaxation_and_ground_state": ["The learned potential PET-MAD, first guess at the structure, which DFT may not use (9 atoms): 14 s on 4 vCPUs (AMD EPYC).", "r²SCAN single point, 3 runs (9 atoms): from 10 s (320 k-points, light settings) to 14 s (80 k-points, spin-polarised) on 4 vCPUs (AMD EPYC), summing to 35 s.", "r²SCAN single point, 9 runs: from 9 s (9 atoms, 288 k-points, spin-polarised, light settings) to 17 s (18 atoms, 160 k-points, spin-polarised, light settings) on 16 vCPUs, summing to 1.8 min.", "r²SCAN relaxation (9 atoms, 324 k-points, 7 steps): 13 s on 16 vCPUs (AMD EPYC).", "r²SCAN single point with band energies (9 atoms, 384 k-points, bands at 501 k-points): 13 s on 16 vCPUs (AMD EPYC).", "Together these used 39 vCPU-minutes."]}}